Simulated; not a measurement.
{"material": "amorphous SiO₂/largely crystalline HfO₂ with an oxide layer of 75% Al and 25% Li", "family": "dipole layers between amorphous silica and largely crystalline hafnia", "design": {"dopant": "Al", "codopant": "Li", "share": 25}, "added_cations_1e14_per_cm2": {"Al": 5.44, "Li": 1.81}, "method": "Learned potentials made this structure. NEP89 quenched the two films, and PET-MAD relaxed them, and then, with every mass set to 25 u, melted the middle of the stack at 5000 K, held it at 3200 K for 4.5 ps, cooled it to 1400 K in 9 ps and then to 100 K, and relaxed it. r²SCAN at 500 eV (PAW, Γ point, dipole correction) then relaxed it for up to 12 steps, towards 0.12 eV/Å. Atoms tagged 0 stayed where the potentials put them, and those tagged 2 moved as one body. The undoped stacks' and crystalline oxides' values were calculated beforehand in the DFT code, with the same PAW files. A threshold shift is the vacuum step of a blank, which is the same stack with a layer of HfO₂, less this stack's.", "check_against_measurements": "This method missed its check: for six elements, differences between mean shifts were 0.32 V off, where 0.25 was allowed and predicting no change gives 0.44. That supports a large change's direction, and not its size. The other quantities are unchecked. Measured with Al alone, in other stacks: +40 mV for each 10¹⁴/cm² (Suarez-Segovia et al., IEEE Electron Device Letters), and +0.12 V for 0.56 nm of its oxide (Zheng et al., IEEE Transactions on Electron Devices, 2022). No measured shift was compared for Li.", "limits": "There is no silicon channel, gate metal or fixed charge, and the layer was put at the interface by hand. The potentials have no explicit long-range electrostatics. PET-MAD's energies favour large dipoles more than r²SCAN's do, so it probably exaggerates differences between layers. The slab's free faces can set its gap. The melt's height is fixed by an assumed volume for each oxide, which the added thickness mostly repeats.", "note": "This is one small glass. Its step scatters from glass to glass by 0.6 to 1.2 V, depending on the layer, so only the mean of many is a prediction. A state's shares are as the DFT code divides it among the atoms, and another division would give other shares.", "zero_of_the_shifts": "The blank only adds HfO₂ to HfO₂, which should shift nothing, yet its vacuum step lies 0.26 ± 0.05 V from that of the stack with no layer, for an unknown cause. So the zero of these shifts is unsure by about that much, and those from the blank were mostly more negative than the measured ones.", "threshold_shift_of_all_cells_V": {"mean": -0.305, "standard_error": 0.081, "cells": 128, "mean_from_the_stack_with_no_layer": -0.041}, "r2SCAN": {"vacuum_step_hafnia_less_silica_eV": -2.513, "slab_gap_eV": 2.203, "highest_filled_state_shares": {"O": 0.91, "Si": 0.05, "Hf": 0.0, "Al": 0.0, "Li": 0.03}, "lowest_empty_state_shares": {"O": 0.49, "Si": 0.0, "Hf": 0.51, "Al": 0.0, "Li": 0.0}, "threshold_shift_V": 0.838, "largest_force_left_eV_per_angstrom": 0.093, "dopants": {"Al": {"effective_coordination_number": 3.87, "oxygen_bond_angstrom": 1.766, "share_of_its_oxygens_on_Si": 0.59, "share_of_its_oxygens_on_Hf": 0.35}, "Li": {"effective_coordination_number": 3.66, "oxygen_bond_angstrom": 1.993, "share_of_its_oxygens_on_Si": 0.5, "share_of_its_oxygens_on_Hf": 0.5}}, "Si_O_Si_bridges": 39, "oxygens_on_one_Si": 18, "O_O_bonds": 0}, "structure_from_the_learned_potentials": {"cell_angstrom": [10.5, 10.5, 29.0], "elements": "O O O Si O O O Si Si Si O O O O Si O O O O O O O O O O Si Si O O O Si Si O Si O O Si O O O Si Si Si O Si O O Si O O O O O O O O Si O Si O O Si Si O Si O Si Si O Si O O O Hf O O Hf O O Hf O O O Hf O O Hf Hf Hf O O Hf Hf O O O Hf Hf O O O O O O O Hf O Hf Hf Hf O O O O O O O Hf O O Hf O O Hf O Hf O O O Hf Hf O Hf O O O O O O O O Hf Hf O O Al O Li O O Al O Li Al O Al Al O O O Al O", "tags": "100111011010110110000010100110101110001000001010011100100010110000110111221221111112122221112211212222122111121212221111221121111111212112222121111111111111111111", "positions_angstrom": [[8.401, 9.577, 12.652], [8.244, 7.063, 5.495], [1.873, 1.411, 7.314], [0.024, 4.874, 15.937], [0.286, 6.142, 12.531], [2.211, 6.182, 10.508], [1.326, 9.439, 7.584], [6.258, 4.423, 10.92], [0.23, 3.13, 9.709], [7.905, 9.722, 8.791], [10.133, 1.625, 13.613], [9.821, 8.393, 6.774], [6.509, 7.983, 11.756], [4.259, 3.828, 14.59], [4.308, 3.884, 6.704], [1.582, 0.479, 12.161], [6.95, 3.058, 11.207], [9.495, 9.501, 9.12], [7.973, 9.884, 5.58], [5.726, 4.216, 5.98], [7.394, 2.097, 5.848], [3.8, 10.243, 7.809], [1.945, 2.906, 13.13], [7.485, 3.846, 7.897], [7.171, 5.378, 9.833], [7.238, 3.66, 6.284], [0.405, 1.994, 7.064], [1.9, 3.464, 9.667], [5.237, 10.316, 15.054], [1.698, 5.361, 8.05], [6.62, 6.799, 12.84], [2.68, 9.256, 8.431], [4.572, 4.02, 10.722], [2.284, 9.639, 11.629], [0.113, 2.422, 11.159], [7.784, 0.582, 7.91], [1.443, 4.853, 6.52], [3.001, 4.612, 6.009], [9.566, 2.098, 16.862], [8.394, 4.509, 5.506], [8.338, 4.94, 8.755], [3.43, 1.327, 7.704], [1.965, 6.646, 8.99], [0.536, 7.417, 9.047], [7.104, 9.493, 11.726], [4.382, 4.26, 8.308], [9.647, 4.343, 9.614], [0.031, 8.687, 8.176], [7.431, 8.528, 7.752], [2.603, 9.696, 10.032], [3.61, 9.374, 12.696], [6.076, 0.084, 12.27], [0.649, 3.451, 6.427], [0.347, 5.81, 5.717], [7.154, 9.861, 10.16], [4.195, 2.248, 6.617], [9.213, 5.822, 6.032], [9.158, 5.789, 7.659], [5.757, 3.924, 15.387], [9.852, 1.128, 6.184], [2.902, 6.518, 12.964], [3.328, 2.58, 13.921], [8.248, 0.815, 6.356], [3.086, 7.684, 8.371], [8.273, 8.459, 6.337], [10.147, 2.132, 8.459], [1.669, 6.716, 11.964], [3.585, 3.489, 9.546], [3.798, 1.894, 9.176], [0.797, 1.872, 12.513], [1.388, 8.336, 11.846], [6.119, 5.422, 12.228], [9.109, 1.031, 21.229], [5.186, 9.868, 21.93], [0.086, 0.024, 19.207], [3.912, 2.725, 23.127], [5.385, 6.188, 21.617], [5.077, 6.382, 19.434], [0.275, 2.84, 19.606], [1.71, 4.304, 19.444], [9.788, 4.945, 17.391], [5.808, 9.426, 19.91], [1.493, 4.251, 16.139], [2.805, 7.751, 22.874], [2.419, 2.506, 18.418], [1.017, 4.401, 21.434], [5.279, 2.655, 21.587], [7.739, 0.988, 22.765], [0.348, 6.397, 21.417], [2.082, 6.254, 20.197], [5.271, 2.572, 19.51], [9.2, 0.291, 17.707], [2.565, 4.404, 22.736], [3.366, 9.706, 23.322], [8.797, 3.744, 20.909], [7.216, 7.016, 20.58], [10.447, 2.599, 21.694], [1.078, 8.431, 16.008], [5.984, 8.137, 22.419], [6.834, 5.976, 23.114], [3.771, 4.308, 21.091], [6.3, 4.374, 21.21], [7.941, 1.61, 18.772], [8.699, 9.509, 22.727], [1.111, 8.346, 21.964], [3.061, 3.274, 16.72], [2.965, 1.818, 15.338], [6.477, 7.846, 18.775], [5.998, 0.72, 18.988], [7.96, 7.61, 22.288], [9.675, 7.946, 20.341], [9.108, 2.658, 23.246], [4.258, 1.689, 12.993], [1.434, 2.734, 23.299], [1.536, 6.16, 23.178], [1.089, 0.742, 21.758], [7.993, 7.107, 17.853], [8.948, 3.504, 18.811], [6.89, 2.87, 14.95], [7.259, 4.464, 18.483], [10.196, 9.838, 21.165], [3.839, 7.778, 21.215], [1.697, 10.227, 16.818], [2.304, 0.343, 18.545], [6.123, 0.045, 23.505], [5.372, 4.394, 18.783], [7.35, 8.45, 15.318], [4.28, 0.514, 17.961], [3.278, 4.947, 18.194], [3.143, 7.262, 18.956], [8.847, 2.316, 14.944], [9.853, 8.88, 17.228], [7.871, 4.302, 22.612], [7.084, 9.975, 17.662], [6.402, 0.927, 21.2], [9.619, 4.122, 14.856], [5.421, 7.308, 13.991], [6.633, 2.741, 23.095], [9.264, 6.034, 22.624], [3.789, 0.929, 21.251], [3.99, 6.016, 23.136], [9.862, 7.031, 18.31], [2.664, 1.124, 22.898], [2.737, 9.116, 19.298], [6.29, 5.407, 15.59], [6.176, 7.13, 15.659], [1.436, 7.24, 17.681], [5.725, 1.808, 11.478], [0.092, 6.422, 15.426], [8.092, 6.737, 13.521], [8.654, 9.296, 14.328], [10.35, 5.49, 19.591], [3.578, 10.388, 16.017], [6.693, 9.966, 15.914], [5.315, 7.675, 17.127], [9.831, 6.806, 13.8], [4.8, 0.098, 13.385], [5.131, 3.508, 16.902], [10.215, 8.541, 14.398], [2.857, 8.348, 15.169], [3.691, 7.806, 13.743], [8.288, 0.248, 15.412]]}, "structure_after_r2SCAN": {"cell_angstrom": [10.5, 10.5, 29.0], "elements": "O O O Si O O O Si Si Si O O O O Si O O O O O O O O O O Si Si O O O Si Si O Si O O Si O O O Si Si Si O Si O O Si O O O O O O O O Si O Si O O Si Si O Si O Si Si O Si O O O Hf O O Hf O O Hf O O O Hf O O Hf Hf Hf O O Hf Hf O O O Hf Hf O O O O O O O Hf O Hf Hf Hf O O O O O O O Hf O O Hf O O Hf O Hf O O O Hf Hf O Hf O O O O O O O O Hf Hf O O Al O Li O O Al O Li Al O Al Al O O O Al O", "tags": "100111011010110110000010100110101110001000001010011100100010110000110111221221111112122221112211212222122111121212221111221121111111212112222121111111111111111111", "positions_angstrom": [[8.152, 9.562, 12.602], [8.244, 7.063, 5.495], [1.873, 1.411, 7.314], [-0.353, 4.763, 15.715], [0.091, 6.086, 12.361], [2.2, 6.168, 10.507], [1.326, 9.439, 7.584], [6.24, 4.392, 10.922], [0.204, 3.128, 9.69], [7.905, 9.722, 8.791], [9.899, 1.513, 13.522], [9.821, 8.393, 6.774], [6.212, 8.017, 11.694], [3.987, 3.799, 14.4], [4.308, 3.884, 6.704], [1.388, 0.408, 12.135], [6.935, 3.051, 11.315], [9.495, 9.501, 9.12], [7.973, 9.884, 5.58], [5.726, 4.216, 5.98], [7.394, 2.097, 5.848], [3.8, 10.243, 7.809], [1.682, 2.87, 13.043], [7.485, 3.846, 7.897], [7.167, 5.344, 9.851], [7.238, 3.66, 6.284], [0.405, 1.994, 7.064], [1.879, 3.451, 9.689], [4.945, 10.258, 14.915], [1.698, 5.361, 8.05], [6.375, 6.826, 12.761], [2.68, 9.256, 8.431], [4.566, 3.956, 10.707], [2.115, 9.593, 11.583], [-0.032, 2.363, 11.087], [7.784, 0.582, 7.91], [1.443, 4.853, 6.52], [3.001, 4.612, 6.009], [9.161, 2.041, 16.685], [8.394, 4.509, 5.506], [8.338, 4.94, 8.755], [3.43, 1.327, 7.704], [1.965, 6.646, 8.99], [0.536, 7.417, 9.047], [6.88, 9.499, 11.649], [4.382, 4.26, 8.308], [9.653, 4.363, 9.602], [0.031, 8.687, 8.176], [7.431, 8.528, 7.752], [2.537, 9.699, 10.024], [3.411, 9.316, 12.659], [5.859, 0.116, 12.149], [0.649, 3.451, 6.427], [0.347, 5.81, 5.717], [7.063, 9.838, 10.101], [4.195, 2.248, 6.617], [9.213, 5.822, 6.032], [9.158, 5.789, 7.659], [5.445, 3.83, 15.238], [9.852, 1.128, 6.184], [2.643, 6.497, 13.026], [3.086, 2.539, 13.769], [8.248, 0.815, 6.356], [3.086, 7.684, 8.371], [8.273, 8.459, 6.337], [10.147, 2.132, 8.459], [1.513, 6.677, 11.908], [3.561, 3.48, 9.532], [3.798, 1.894, 9.176], [0.577, 1.792, 12.448], [1.212, 8.291, 11.764], [5.966, 5.421, 12.176], [8.58, 0.887, 21.019], [4.657, 9.723, 21.719], [-0.374, -0.101, 19.033], [3.383, 2.581, 22.917], [4.856, 6.044, 21.407], [4.607, 6.266, 19.25], [-0.195, 2.7, 19.408], [1.241, 4.18, 19.255], [9.38, 4.83, 17.156], [5.314, 9.291, 19.704], [1.1, 4.112, 15.938], [2.276, 7.606, 22.663], [1.965, 2.394, 18.229], [0.488, 4.257, 21.224], [4.75, 2.51, 21.377], [7.21, 0.844, 22.555], [-0.182, 6.253, 21.207], [1.574, 6.118, 20.022], [4.81, 2.444, 19.306], [8.788, 0.202, 17.491], [2.036, 4.26, 22.526], [2.837, 9.561, 23.112], [8.283, 3.6, 20.705], [6.722, 6.861, 20.373], [9.918, 2.455, 21.484], [0.734, 8.356, 15.885], [5.455, 7.992, 22.208], [6.305, 5.831, 22.904], [3.242, 4.164, 20.881], [5.77, 4.229, 21.0], [7.497, 1.499, 18.543], [8.17, 9.365, 22.517], [0.582, 8.201, 21.754], [2.672, 3.179, 16.569], [2.734, 1.742, 15.174], [6.036, 7.723, 18.58], [5.543, 0.592, 18.783], [7.431, 7.465, 22.078], [9.162, 7.81, 20.108], [8.579, 2.514, 23.036], [4.001, 1.658, 12.824], [0.905, 2.59, 23.089], [1.006, 6.015, 22.968], [0.56, 0.598, 21.548], [7.521, 6.967, 17.586], [8.509, 3.393, 18.573], [6.534, 2.712, 14.845], [6.833, 4.379, 18.323], [9.667, 9.694, 20.955], [3.31, 7.634, 21.005], [1.188, 10.221, 16.647], [1.827, 0.249, 18.378], [5.594, -0.099, 23.294], [4.956, 4.281, 18.621], [7.064, 8.354, 15.235], [3.824, 0.417, 17.779], [2.838, 4.827, 18.024], [2.671, 7.116, 18.788], [8.509, 2.208, 14.739], [9.446, 8.749, 17.05], [7.342, 4.157, 22.402], [6.684, 9.831, 17.518], [5.873, 0.782, 20.99], [9.235, 4.023, 14.632], [5.184, 7.249, 13.934], [6.104, 2.596, 22.885], [8.735, 5.89, 22.414], [3.26, 0.784, 21.041], [3.461, 5.872, 22.926], [9.397, 6.89, 18.06], [2.135, 0.98, 22.687], [2.299, 8.993, 19.04], [6.071, 5.274, 15.436], [5.956, 6.987, 15.596], [0.991, 7.088, 17.518], [5.574, 1.874, 11.4], [-0.242, 6.318, 15.242], [7.878, 6.812, 13.391], [8.371, 9.142, 14.244], [9.845, 5.347, 19.377], [3.23, 10.336, 15.851], [6.376, 9.866, 15.76], [4.914, 7.504, 16.948], [9.615, 6.76, 13.6], [4.57, 0.088, 13.246], [4.752, 3.453, 16.736], [9.978, 8.474, 14.245], [2.564, 8.352, 15.153], [3.461, 7.795, 13.759], [7.997, 0.132, 15.313]]}, "run_times": ["melt and quench of 2 cells with the learned potential PET-MAD, 64 runs (162 atoms): 2,732 to 5,122 s each on 4 vCPUs (AMD EPYC, Intel Xeon).", "r²SCAN relaxation, 128 runs (162 atoms): 128 to 1,038 s each on 16 vCPUs (AMD EPYC, Intel Xeon).", "HSE06 single point, 4 runs (162 atoms): 562 to 957 s each on 16 vCPUs (AMD EPYC, Intel Xeon)."]}